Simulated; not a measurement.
{"formula": "Ce3PuO4Cl4", "space_group": "P4mm", "property": "magnetic ordering temperature, exchange couplings and magnons", "method": {"name": "r²SCAN+U (U = 1 eV on Ce and 1 eV on Pu) fit to collinear orders' energies, with a classical Monte Carlo", "program": "The DFT code and UppASD 6.0.2", "known_error": "Our tests had too few crystals with such spins to give its error."}, "notes": ["These values belong to the calculated collinear order, which may well not be the real one, and another order would have others.", "Because of the f moments of Ce and Pu, none of the figures below is given as a value.", "The couplings are from the energies of collinear orders, with the relaxed crystal held. 23 runs were made, in cells of up to 24 atoms. The k-meshes have 48 to 100 points. The order's distortion, which is averaged out of the structure, is left out of these runs too. It lowers the calculated order, so the model can understate that order's stability and its ordering temperature.", "The Curie–Weiss temperature is much rougher than an ordering temperature, and can have the wrong sign where couplings compete.", "With a U the couplings and magnons may still be too strong. Classical spins order too low, which can hide that in the temperature.", "An element's sites are numbered as they come in the structure.", "The remaining notes are on the crystal's structure and ground state.", "In our tests on UO₂, CeO₂ and CeF₃, the gap in r²SCAN+U was about 1 to 3 eV too narrow (against the measured gaps in Chen and Kaltsoyannis, J. Phys. Chem. C 126, 11426, 2022; Lukens et al., Chemical Science, 2023; and Itoh et al., Journal of Luminescence, 2009).", "r²SCAN+U can choose the wrong magnetic order, or give one to a crystal that really has none."], "caution": "Some of these results are doubtful; see the notes after them.", "structure": {"cell": {"a": 4.064, "c": 13.78}, "sites": [["Ce", "1a", 0, 0, 0], ["Ce", "1a", 0, 0, 0.4974], ["Ce", "1b", 0.5, 0.5, 0.6723], ["Pu", "1b", 0.5, 0.5, 0.1738], ["O", "2c", 0.5, 0, 0.0871], ["O", "2c", 0.5, 0, 0.5846], ["Cl", "1a", 0, 0, 0.269], ["Cl", "1a", 0, 0, 0.7694], ["Cl", "1b", 0.5, 0.5, 0.3992], ["Cl", "1b", 0.5, 0.5, 0.9022]], "relaxed_in": "r²SCAN+U (U = 1 eV on Ce and 1 eV on Pu)", "starting_structure": "a calculated one, made by putting other elements into a structure from the Materials Project or the Crystallography Open Database and relaxing it with the learned potential PET-OMat"}, "values": {"curie_temperature_K": null}, "ground_state": {"method": "r²SCAN+U", "program": "dft", "energy_above_hull_meV_per_atom": 1, "magnetic_order": "ferromagnetic", "kind_of_order_is_decided_in_this_method": false}, "notes_on_the_results": {"notes": ["They are fitted to E = −Σ J e·e over pairs of unit vectors, so a positive J favours parallel spins. There are 16 couplings, out to 6.9 Å, which take in those of longer bonds. Of the couplings, 5 are too small to tell from none, and taken as none. The fit has no separate term for 2 bonds within that reach, the shortest at 6.86 Å, so their couplings are either missing or taken in by others. The fit misses the energies by 0.01 meV per spin, where those energies span 2.0 meV per spin. The spins are Ce1 1.0, Ce2 1.0, Ce3 1.0 and Pu 5.0 μB, by the orders' net moments. Spin–orbit coupling is left out, and the functional describes the f moments of Ce and Pu badly, so what follows may be far from the truth.", "The chief couplings in meV, each with the first atom's number of such neighbours: Ce1–Pu +0.70 (4 at 3.74 Å); Ce2–Ce3 +0.18 (4 at 3.75 Å); Ce1–Ce1 −0.03 (4 at 4.06 Å), −0.26 (4 at 5.75 Å); Pu–Pu +0.74 (4 at 4.06 Å), +0.19 (4 at 5.75 Å); Ce2–Pu +0.10 (4 at 5.31 Å); Ce1–Ce3 +0.02 (4 at 5.35 Å); Ce3–Ce3 +0.27 (4 at 5.75 Å); Ce3–Pu +0.56 (1 at 6.87 Å), −0.52 (1 at 6.91 Å).", "All of one atom's couplings add up to: Ce1 +1.71, Ce2 +1.11, Ce3 +1.89, Pu +6.91 meV.", "Cooled in UppASD, the model ends in another collinear order, 0.23 meV per spin below this order. That gain is 13.6% of the cooled state's energy. In that state the Ce1–Ce3 pairs at 5.35 Å that are parallel in this order have a mean cosine of −1.00, and the Ce3–Pu pairs at 6.91 Å that are parallel in this order have a mean cosine of −1.00.", "In a classical Monte Carlo (UppASD) the cooled state orders at 13 K, against 20 K in mean field. That state isn't the collinear order that was calculated. The Curie–Weiss temperature is +17 K for these classical spins.", "The fit has strong couplings of opposite signs at about 6.9 Å. They may stand in for a longer bond that it lacks, in which case its ordering temperature and magnons may be far off.", "With the same couplings, quantum spins that all had one S would have mean-field and Curie–Weiss temperatures (S + 1)/S times as large as these classical ones. But the model's moments differ in size, and if the real spins do too, no such factor holds.", "The remaining notes are on the crystal's structure and ground state.", "The ground state's moments on plutonium are the spins alone, without the orbital moments that spin–orbit coupling brings. The real moments on plutonium, and their order, may be quite different, or they may vanish.", "The magnetic order is undecided, since the lowest states are too close to rank with confidence.", "An order of the f orbitals strains the crystal by up to 0.2% and shifts atoms by up to 0.03 Å, which is averaged out in the structure that is given."]}, "run_times": {"this_property": ["r²SCAN+U single point, 8 runs (12 atoms, 100 k-points, spin-polarised): 1.8 to 7.6 min each on 4 vCPUs, summing to 45 min.", "r²SCAN+U single point, 15 runs (24 atoms, spin-polarised): from 83 s (48 k-points) to 13 min (75 k-points) on 16 vCPUs (Intel Xeon), summing to 77 min.", "UppASD, classical Heisenberg Monte Carlo temperature scan with the model's ground state (4 spins and 28 couplings per cell, supercells of some thousands of spins): 26 s on 16 vCPUs (AMD EPYC).", "Together these used 24 vCPU-hours."]}}